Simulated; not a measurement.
{"formula": "K2GeAs2", "space_group": "Ibam", "property": "point defect", "of": {"defect": "O on As's site"}, "method": {"name": "r²SCAN+rVV10 supercell at one k-point, searched from several starting structures in PBEsol, corrected for its size, and set against HSE06's band edges", "program": "VASP 6.6.1, with our DFT code for the band edges and the permittivity, and pydefect 0.10.1 for the correction"}, "notes": ["Charges from +1 to −1 were calculated, in a supercell of 50 atoms whose images lie 12.3 Å apart. There, at one mean-value k-point, away from Γ, VASP relaxed twelve defect structures with PBEsol, and then, with r²SCAN+rVV10, the best at each charge that the defect held. A relaxation stops, often at its first step in the second functional, once it is predicted to gain under 4 meV more in the first or 8 meV in the second, and that gain is counted. One that runs out of steps may have up to 50 meV left. The size correction (after Kumagai and Oba) uses a static permittivity of 7.2 to 16.5 by axis.", "O₂ is taken as no richer than at 1000 K and 1 bar, and all else is at 0 K.", "Only the nearest neighbours are listed, so longer bonds may be left out."], "caution": "Some of these results are doubtful; see the notes after them.", "values": {"host_band_gap_eV": 1.57, "stable_charges": [1, -1], "further_charges_may_be_stable": true, "transition_levels": [{"charges": "+1/-1", "above_valence_band_eV": 0.95, "below_conduction_band_eV": 0.63}], "formation_energy_with_fermi_level_at_valence_band_top_eV": {"+1": 0.48, "-1": 2.38}, "formation_energy_with_fermi_level_in_mid_gap_eV": 1.27, "growth_for_these_energies": {"favours_the_defect": "most", "chemical_potentials_from_elements_at_0_K_eV": {"O": -3.62, "As": -0.71}, "in_equilibrium_with": ["elemental Ge", "solid K₅GeAs₃ from OQMD", "solid K₆Ge₂O₇ from the Materials Project"]}}, "structure": {"cell": {"a": 6.957, "b": 13.291, "c": 6.528}, "sites": [["K", "8j", 0.1662, 0.3575, 0], ["Ge", "4a", 0, 0, 0.25], ["As", "8j", 0.1736, 0.1039, 0]], "relaxed_in": "r²SCAN+rVV10", "starting_structure": "a measured one from the Crystallography Open Database"}, "ground_state": {"method": "r²SCAN+rVV10", "program": "our DFT code", "energy_above_hull_meV_per_atom": 0, "magnetic_order": "none"}, "notes_on_the_results": {"notes": ["Aligned by the mean electrostatic potential, HSE06's valence-band top lies 0.23 eV below r²SCAN+rVV10's, and its conduction-band bottom 0.26 eV above r²SCAN+rVV10's, whose gap is 1.09 eV with the supercell's settings. Unless it is said below, a deep level stays put while those edges move, so its depth changes by that edge's shift.", "The level (+1/−1) is where those two charges cross, but the charge 0 may be stable between them, since the search for a trapped electron found only one that has at most a quarter of its orbital on any one atom, and whose depth this method can't give. Such a carrier can still be a small polaron that one atom shares with its neighbours. By r²SCAN or r²SCAN+rVV10, with the self-interaction taken out, most that we examined had over two thirds of their orbital on seven atoms. The charge of −1 may not be stable at all, since the state at a charge of 0 may lie lower.", "At a charge of +1, it has 2 Ge at 1.92 Å and 1 K at 3.08 Å, where As had 2 Ge at 2.46 Å and 5 K at 3.37 to 3.49 Å (of which 4 K are now 3.84 to 3.94 Å away), and lies 0.8 Å off the site. At a charge of −1, it has 1 Ge at 1.80 Å and 4 K at 2.64 to 3.38 Å, where As had 2 Ge at 2.46 Å and 5 K at 3.37 to 3.49 Å (of which 1 K is now 4.85 Å away and 1 Ge is now 3.22 Å away), and lies 1.2 Å off the site, and one K atom has moved 1.0 Å towards the defect's site.", "These further numbers aren't settled. A state at a charge of 0 isn't counted, since a carrier might trap itself more deeply. If it is counted, then by r²SCAN+rVV10's own states, at +1, 0 and −1, the metastable (+1/0) lies 0.53 eV below the conduction-band bottom. At a charge of 0 the search for a trapped electron found one that is bound by 0.35 eV, but only 20% of it lies on its leading atom. The distortion that traps the electron costs 0.51 eV, so that its light would peak at 0.72 eV.", "The remaining notes are on the crystal's structure and ground state.", "At its size, the gap in r²SCAN+rVV10 is typically 20 to 40% too narrow, by our tests, and can be under half the real one."], "on_the_method": {"known_error": "Twenty donors' levels were 0.15 eV from measured ones on average, but the seven deeper than 0.1 eV were 0.4 off and the worst 1.4; formation energies were 0.5 eV off for Schottky and Frenkel pairs, nearly all in halides, and a like calculation of neutral oxygen vacancies was 0.8 eV off."}}, "run_times": {"this_property": ["Our DFT code, r²SCAN single point, 2 runs (10 atoms): 6 s (32 k-points) and 16 s (128 k-points) on 4 vCPUs (AMD EPYC).", "Our DFT code, r²SCAN single point with band energies, 3 runs (10 atoms, 32 k-points): from 12 s (bands at 17 k-points) to 22 s (bands at 61 k-points) on 4 vCPUs (AMD EPYC), summing to 46 s.", "Our DFT code, HSE06 single point with band energies (10 atoms, 48 k-points, bands at 2 k-points): 22 min on 16 vCPUs (Intel Xeon).", "Our DFT code, r²SCAN single point with band energies (10 atoms, 75 k-points, bands at 4 k-points): 14 s on 4 vCPUs (Intel Xeon).", "Our DFT code, r²SCAN DFPT Γ-point phonons, permittivity and Born charges with their ground state (10 atoms, 75 k-points, further k-points of its own for the field's response): 53 s on 16 vCPUs (Intel Xeon).", "pydefect, finite-size charge corrections, 14 runs: 2 to 3 s each on 4 vCPUs, summing to 29 s.", "Its runs, timed or not, include those on the perfect crystal, and any on an element, but not those behind its hull of competing phases."]}}